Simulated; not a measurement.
{"formula": "Cu3N", "space_group": "Pm-3m", "property": "point defect", "of": {"defect": "interstitial Cu"}, "method": {"name": "r²SCAN supercell at one k-point, searched from several starting structures in PBEsol, relaxed in VASP, given its energies by single points in our DFT code, corrected for its size, and set against HSE06's band edges", "program": "VASP 6.6.1 for the supercells' structures, with our DFT code for their energies, our DFT code for the band edges and the permittivity, and pydefect 0.10.1 for the correction", "known_error": "This sort of defect wasn't checked systematically, but donors' levels deeper than 0.1 eV were 0.4 eV from measured ones on average, and anion vacancies' 0.6 eV; formation energies were 0.5 eV off for Schottky and Frenkel pairs, nearly all in halides, and a like calculation of neutral oxygen vacancies was 0.8 eV off. All those tests but the oxygen vacancies' had VASP's energies for the supercells, and not our DFT code's. The cells weren't relaxed again in our DFT code, which would usually change the energies only slightly."}, "notes": ["Charges from +3 to −1 were calculated, in a supercell of 64 atoms whose images lie 10.7 Å apart. There, at one mean-value k-point, away from Γ, VASP relaxed six defect structures with PBEsol, and then, with r²SCAN, the best at each charge that the defect held. A relaxation stops, often at its first step in the second functional, once it is predicted to gain under 4 meV more in the first or 8 meV in the second, and that gain is counted. One that runs out of steps may have up to 50 meV left. The size correction (after Kumagai and Oba) uses a static permittivity of 12.9.", "Aligned by the mean electrostatic potential, HSE06's valence-band top lies 0.70 eV below r²SCAN's, and its conduction-band bottom 0.09 eV below r²SCAN's, whose gap is 0.25 eV with the supercell's settings. Unless it is said below, a deep level stays put while those edges move, so its depth changes by that edge's shift.", "Where Cu has a partly filled d or f shell, its levels are less sure, since r²SCAN misplaces such a shell.", "Only the nearest neighbours are listed, so longer bonds may be left out."], "caution": "Some of these results are doubtful; see the notes after them.", "values": {"host_band_gap_eV": 0.87, "stable_charges": [1, 0], "transition_levels": [{"charges": "+1/0", "above_valence_band_eV": 0.85, "below_conduction_band_eV": 0.02, "kind": "shallow donor"}], "formation_energy_with_fermi_level_at_valence_band_top_eV": {"+1": -0.64, "0": 0.21}, "formation_energy_with_fermi_level_in_mid_gap_eV": -0.2, "growth_for_these_energies": {"chemical_potentials_from_elements_at_0_K_eV": {"Cu": 0.0}, "in_equilibrium_with": ["the phases into which the crystal would decompose, in its place", "elemental Cu"]}}, "structure": {"cell": {"a": 3.788}, "sites": [["Cu", "3c", 0, 0.5, 0.5], ["N", "1b", 0.5, 0.5, 0.5]], "relaxed_in": "r²SCAN", "starting_structure": "a measured one from the Crystallography Open Database"}, "ground_state": {"method": "r²SCAN", "program": "our DFT code", "energy_above_hull_meV_per_atom": 242, "magnetic_order": "none"}, "notes_on_the_results": {"notes": ["The formation energies and levels are from single points in our DFT code with r²SCAN, at the same k-point, on the structures that VASP relaxed: the perfect cell's and the defect's at charges of +1, 0 and −1. The elements' energies are our DFT code's too, as the chemical potentials are. The structures, the spins, the orbitals that decide which states count and the band masses are VASP's. So are r²SCAN's own gap and band edges above.", "The level (+1/0) is shallow: no deeper state of its electron was found by a search that began in PBEsol, and a hydrogen-like model with a calculated band mass of 0.22 free-electron masses binds it by roughly 0.018 eV.", "At a charge of +1, it has 12 Cu at 2.63 Å.", "By these energies the crystal can't form from N₂ at 1000 K and 1 bar (−1.03 eV for N), so, of the growths that its competing phases allow, the one that needs the least of that gas is taken, whether or not it is the best. These energies put the crystal 238 meV per atom above its competing phases of other formulas, so it is taken as level with them, which narrows the chemical potentials' range or fixes them.", "With the Fermi level at the valence-band top, the formation energy is 1.79 eV at a charge of −1. By these runs that charge is never stable, and in a larger cell the defect may not keep it.", "With the Fermi level less than 0.64 eV above the valence-band top its energy is below zero, so it would form until it had pushed the Fermi level back. No growth is in equilibrium with so unstable a crystal. Its own atoms' chemical potentials are on average 0.24 eV higher than those that are used, and one element's may be several times that, which would shift the formation energies, but not the levels.", "The remaining notes are on the crystal's structure and ground state.", "Learned potentials relaxed some other structures of this formula and put them higher, and DFT didn't calculate them, so one may still be lower.", "In r²SCAN, a gap as narrow as this crystal's is often half the real one, or less."]}, "run_times": {"this_property": ["Our DFT code, r²SCAN single point, 5 runs: from 4 s (4 atoms, 256 k-points) to 54 s (65 atoms, 1 k-point, spin-polarised) on 4 vCPUs, summing to 2.0 min.", "Our DFT code, HSE06 single point with band energies (4 atoms, 256 k-points, bands at 1 k-point): 12 s on 16 vCPUs (AMD EPYC).", "Our DFT code, HSE06 single point (4 atoms, 256 k-points): 6 s on 16 vCPUs (AMD EPYC).", "Our DFT code, r²SCAN single point with band energies (4 atoms, 500 k-points, bands at 4 k-points): 5 s on 4 vCPUs (AMD EPYC).", "Our DFT code, r²SCAN DFPT Γ-point phonons, permittivity and Born charges with their ground state (4 atoms, 500 k-points, 5,324-point k-mesh for the density and further k-points of its own for the field's response): 89 s on 4 vCPUs (Intel Xeon).", "pydefect, finite-size charge corrections, 7 runs: 2 to 3 s each on 4 vCPUs (AMD EPYC), summing to 20 s.", "Its runs, timed or not, include those on the perfect crystal, and any on an element, but not those behind its hull of competing phases."]}}